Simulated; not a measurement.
{"formula": "La6Pd2Au", "space_group": "Immm", "property": "Bader charges", "method": {"name": "r²SCAN, with Bader's analysis of the density", "program": "our DFT code", "known_error": "In our tests on over 100 crystals, our DFT code's and VASP's mean charges of an element differed by 0.01 e in the median, and by about 0.3 e at most, in perchlorates, where our DFT code's match a calculation with all the electrons."}, "notes": ["Sites are numbered by element in the order of the structure's list, and are given only where an element's atoms differ by 0.05 e or more.", "A Bader charge is not an oxidation state: in a salt it's usually smaller, and in an alloy it also counts how the atoms share the space.", "Our own script averages the atoms' charges, and gives any maximum of the density on a bond between two like atoms of a non-metal or metalloid to those atoms.", "Electrons between the atoms, as in an electride, count as an atom's unless the density has a maximum there.", "The values leave out spin–orbit coupling."], "structure": {"cell": {"a": 9.784, "b": 10.404, "c": 10.602}, "sites": [["La", "8l", 0, 0.3134, 0.2387], ["La", "8m", 0.1988, 0, 0.1668], ["La", "8n", 0.2835, 0.3278, 0], ["Pd", "4g", 0, 0.1553, 0], ["Pd", "4i", 0, 0, 0.3658], ["Au", "2b", 0, 0.5, 0.5], ["Au", "2d", 0.5, 0, 0.5]], "relaxed_in": "r²SCAN", "starting_structure": "a calculated one from the Alexandria database"}, "values": {"mean_charges_e": {"La": 0.89, "Pd": -1.63, "Au": -2.08}, "charges_of_unlike_sites_e": {"La1": 0.73, "La2": 0.97, "La3": 0.97, "Pd1": -1.58, "Pd2": -1.67, "Au1": -2.23, "Au2": -1.94}, "mean_basin_volumes_Å3": {"La": 29.0, "Pd": 28.3, "Au": 38.9}}, "ground_state": {"method": "r²SCAN", "program": "our DFT code", "energy_above_hull_meV_per_atom": 45, "magnetic_order": "none"}, "run_times": {"this_property": ["Our DFT code, r²SCAN single point with Bader charges (18 atoms, 192 k-points): 58 s on 16 vCPUs (Intel Xeon)."]}}